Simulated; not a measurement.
{"formula": "Sc4SeS3", "space_group": "Pm-3m", "property": "band gap", "method": {"name": "HSE06, without phonons or spin–orbit coupling", "program": "dft", "known_error": "In our tests HSE06 closed several narrow gaps, of up to 0.3 eV, and an optical one of 0.75 eV. A zero can also be false where the real crystal has a lower symmetry."}, "notes": ["The calculation keeps the crystal's symmetry, so it could miss a gap that needs orbitals or charges to order, or atoms to pair."], "caution": "The crystal's structure or ground state is in some doubt; see the notes after the results.", "structure": {"cell": {"a": 5.277}, "sites": [["Sc", "1a", 0, 0, 0], ["Sc", "3c", 0, 0.5, 0.5], ["Se", "1b", 0.5, 0.5, 0.5], ["S", "3d", 0.5, 0, 0]], "relaxed_in": "r²SCAN", "starting_structure": "a calculated one from the Alexandria database"}, "values": {"band_gap_eV": 0.0}, "ground_state": {"method": "r²SCAN", "program": "dft", "energy_above_hull_meV_per_atom": 62, "band_gap_eV": 0.0, "magnetic_order": "none"}, "notes_on_the_results": {"notes": ["The remaining notes are on the crystal's structure and ground state.", "Another structure of this formula, one built by analogy with a form of Y₄SeS₃, in space group P6_3/mmc, lies 51 meV per atom below the crystal."]}, "run_times": {"this_property": ["HSE06 single point with band energies (8 atoms, 5×5×5 k-mesh, bands at 3 k-points): 15 s on 16 vCPUs (AMD EPYC)."]}}